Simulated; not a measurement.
{"formula": "LaRuZnGa2", "space_group": "P4/mmm", "property": "plasma frequency and Fermi velocity", "method": {"name": "r²SCAN", "program": "The DFT code and BoltzTraP2 26.3.1", "known_error": "In our tests on 28 metals, its plasma frequencies missed the measured ones by 13% in the median and were mostly too high, most of all in the magnets Fe and FeSn, at 1.7 and 2.6 times the measured."}, "notes": ["BoltzTraP2 interpolated the bands from 1188 irreducible k-points. The sums over the Fermi surface are at 300 K, without spin–orbit coupling. The plasma frequency is Drude's, unscreened. All electrons are taken to have one mean free path λ, which isn't calculated. Correlations that make electrons heavier are left out."], "values": {"plasma_frequency_eV": 3.37, "rms_fermi_velocity_1e5_m_per_s": 4.1, "resistivity_times_mean_free_path_1e-16_ohm_m2": 19.5, "lowest_plasma_frequency_eV": 3.2, "highest_plasma_frequency_eV": 3.45, "resistivity_times_mean_free_path_along_best_axis_1e-16_ohm_m2": 18.9, "resistivity_times_mean_free_path_along_worst_axis_1e-16_ohm_m2": 20.7}, "structure": {"cell": {"a": 4.708, "c": 4.784}, "sites": [["La", "1a", 0, 0, 0], ["Ru", "1d", 0.5, 0.5, 0.5], ["Zn", "1c", 0.5, 0.5, 0], ["Ga", "2e", 0, 0.5, 0.5]], "relaxed_in": "r²SCAN", "starting_structure": "a calculated one from the Alexandria database"}, "ground_state": {"method": "r²SCAN", "program": "dft", "energy_above_hull_meV_per_atom": 86, "magnetic_order": "none"}, "notes_on_the_results": {"notes": ["The plasma frequency is 3.45 eV in the ab plane and 3.20 along c, with a root mean square of 3.37. On their own k-mesh, these sums have 0.55 states per eV and atom at the Fermi level.", "The resistivity times λ is 18.9 × 10⁻¹⁶ Ω m² in the ab plane and 20.7 along c, with a harmonic mean of 19.5."]}, "run_times": {"this_property": ["r²SCAN single point with band energies, 5 runs (5 atoms, 392 k-points): from 12 s to 30 s (both of those: bands at 320 k-points) on 4 vCPUs, summing to 1.8 min.", "r²SCAN single point with band energies, 2 runs (5 atoms, 392 k-points): 5 s (bands at 448 k-points) and 7 s (bands at 1,188 k-points) on 16 vCPUs (AMD EPYC).", "BoltzTraP2, band interpolation and Boltzmann transport, 4 runs (5 atoms, 3 bands): from 7 s (80 irreducible k-points) to 17 s (1,188 irreducible k-points) on 4 vCPUs (AMD EPYC), summing to 40 s.", "Together these used 13 vCPU-minutes."]}}